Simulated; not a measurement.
{"formula": "MnRh5Zn6", "space_group": "Immm", "property": "altermagnetism and spin splitting", "method": {"name": "r²SCAN", "program": "dft", "known_error": "Its classing of a given order agreed with a second analysis for all 137 antiferromagnets in our tests, so it is as sure as the calculated order and structure."}, "notes": ["The remaining notes are on the crystal's structure and ground state.", "r²SCAN can give a metal moments that are too large, or that the real one lacks, and can choose the wrong order."], "structure": {"cell": {"a": 4.217, "b": 6.047, "c": 12.669}, "sites": [["Mn", "2a", 0, 0, 0], ["Rh", "2d", 0.5, 0, 0.5], ["Rh", "4i", 0, 0, 0.3323], ["Rh", "4j", 0.5, 0, 0.1542], ["Zn", "4h", 0, 0.2327, 0.5], ["Zn", "8l", 0, 0.2583, 0.1724]], "relaxed_in": "r²SCAN", "starting_structure": "a calculated one from the Alexandria database"}, "values": {"is_altermagnet": false, "largest_spin_moment_within_a_sphere_μB": 4.02}, "ground_state": {"method": "r²SCAN", "program": "dft", "energy_above_hull_meV_per_atom": 0, "magnetic_order": "antiferromagnetic"}, "notes_on_the_results": {"notes": ["In the calculated order, spins are opposed in all of the Mn–Mn pairs at 4.22 Å and in all at 6.05 Å. The real crystal's pattern can be another.", "It isn't an altermagnet, since a translation takes one spin's atoms to the other's, which makes the two spins' bands the same at every k-point. None of the orders that were searched is one."]}}